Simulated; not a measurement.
{"material": "Ni₃Ge on InAlAs₂(001)", "family": "metallic compounds on III–V and II–VI semiconductors", "design": {"semiconductor": "InAlAs2", "face": "(001)", "contact": "Ni3Ge"}, "name": "Ni₃Ge on InAlAs₂(001)", "semiconductor": "InAlAs2", "semiconductor_face": "(001)", "contact": "Ni3Ge", "contact_structure": "Cu₃Au type", "contact_space_group": "Pm-3m", "spin": "none, so any magnetic order is left out", "terminating_element": null, "segregated_element": null, "method": "Periodic cells of alternating semiconductor and contact, each with two interfaces and its own orientation of the contact, which takes the strain. The learned potential PET-MAD chose each cell's endings and arrangement. Our DFT code then relaxed all but the semiconductor's middle in r²SCAN (PAW, 480 eV). A barrier joins r²SCAN's Fermi level to the bulk's HSE06 band edges through the electrostatic potential in that middle, with spin–orbit coupling in the valence edge. It and the interface energy are means of the cell's two interfaces. The interface energy is against the bulk semiconductor and the strained contact, whose strain energy is the learned potential's, at the chemical potentials given, which are in the middle of any range that is left free, and against the pure element for any added atoms. That with no reservoir has each cell at the potentials that favour it least, of those that the two crystals allow with the difference between the two mixed elements held as given. A relaxation has settled once its forces are under 0.12 eV/Å and the next step promises under 0.03 eV, or once they are under 0.35 eV/Å and two steps have gained under 0.03 eV.", "check_against_measurements": {"summary": "This method failed its comparison with measurements on such contacts. Against 47 published barriers of cleanly laid contacts on III–V crystals, nearly all pure metals and two on an antimony-covered face, it was 0.30 eV off (root mean square), and 0.19 eV too low on average. The difference between two contacts on one crystal was 0.22 eV off, which is worse than the 0.17 eV of predicting none, though the difference between two semiconductors under one metal did beat that. These compounds, the ordered alloys and interface energies are unchecked. So these values are this method's, and aren't known to be a real contact's.", "properties": {}}, "notes": ["arsenic's chemical potential is against its layers as r²SCAN relaxed them, which lie much further apart than in grey arsenic", "every interface is clean and at 0 K; the search lets the outer 3 to 4 Å of each crystal mix, which for a reactive metal can take up most or all of the contact, as that may be only 11 Å thick", "the search is short and can miss the lowest arrangement, and the barriers have no image lowering or band bending", "the k-mesh is shifted to leave out the zone's centre, so states at a band's very edge aren't sampled; a negative barrier means that the Fermi level lies in the band, and its size is rough", "VASP supplied the band edges' small steps from the k-mesh to the true extrema, and the spin–orbit shift", "the two mixed elements' chemical potentials differ as the energies of formation of InAs and AlAs do, or as nearly as the contact allows", "InAlAs₂ is an ordered crystal, which stands for the alloy with equal parts"], "caution": "Some of these results are doubtful; see the notes after them.", "electron_barrier_eV": 0.53, "hole_barrier_eV": 0.83, "hse06_band_gap_eV": 1.36, "interface_energy_J_per_m2": 1.19, "interface_energy_with_no_reservoir_J_per_m2": 1.36, "values_are": "means over the cells", "cells_without_a_result": 0, "barrier_standard_error_eV": 0.07, "barrier_standard_error_is": "from the 0.14 eV by which such a contact's cells usually scatter", "chemical_potentials_against_the_elements_eV": {"In": -0.37, "Al": -0.85, "As": -0.37, "Ni": -0.16, "Ge": -0.49}, "cells": [{"contact_face": "(110)", "contact_strains_percent": [1.9, -4.0], "area_angstrom2": 103.6, "formula": "Al23As49Ge30In24Ni104", "electron_barrier_eV": 0.6, "hole_barrier_eV": 0.76, "interface_energy_J_per_m2": 1.13, "rough_electron_barriers_at_the_semiconductors_upper_and_lower_faces_from_the_field_in_its_middle_eV": [0.73, 0.47], "depth_of_the_deepest_atom_whose_bonding_differs_from_the_bulks_angstrom": 4.4, "k_mesh": [4, 2, 1], "largest_force_eV_per_angstrom": 0.071, "relaxation_settled": true, "thickest_mixed_layer_angstrom": 1.2, "contact_atoms": 134, "contact_atoms_over_3.6_angstrom_from_the_semiconductors": 83, "structure_from_the_learned_potential": {"lattice_angstrom": [[4.156, 4.156, 0.0], [-12.467, 12.467, 0.0], [5.696, -3.917, 36.905]], "species": ["Ni", "Ni", "Ni", "Ni", "Ni", "Ni", "Ni", "Ni", "Ni", "Ni", "Ni", "Ni", "Ge", "Ge", "Ni", "Ni", "Ni", "Ni", "Ni", "Ge", "Ge", "Ge", "Ge", "Ni", "Ni", "Ni", "Ni", "Ni", "Ni", "Ni", "Ni", "Ni", "Ni", "Ni", "Ni", "Ni", "As", "As", "As", "As", "As", "As", "As", "In", "In", "In", "In", "In", "In", "As", "As", "As", "As", "As", "As", "Al", "Al", "Al", "Al", "Al", "Al", "As", "As", "As", "As", "As", "As", "In", "In", "In", "In", "In", "In", "As", "As", "As", "As", "As", "As", "Al", "Al", "Al", "Al", "Al", "Al", "As", "As", "As", "As", "As", "As", "In", "In", "In", "In", "In", "In", "As", "As", "As", "As", "As", "As", "Al", "Al", "Al", "Al", "Al", "Al", "As", "As", "As", "As", "As", "As", "In", "In", "In", "In", "In", "In", "As", "As", "As", "As", "As", "Ni", "Ni", "Ni", "Al", "As", "Al", "Al", "Al", "Al", "Ni", "Ni", "Ni", "Ni", "Ni", "Ni", "Ni", "Ni", "Ni", "Ni", "Ni", "Ni", "Ni", "Ni", "Ge", "Ge", "Ge", "Ge", "Ge", "Ni", "Ni", "Ni", "Ge", "Ni", "Ni", "Ni", "Ni", "Ni", "Ni", "Ni", "Ni", "Ni", "Ni", "Ni", "Ni", "Ge", "Ge", "Ge", "Ge", "Ge", "Ge", "Ni", "Ni", "Ni", "Ni", "Ni", "Ni", "Ni", "Ni", "Ni", "Ni", "Ni", "Ni", "Ni", "Ni", "Ni", "Ni", "Ni", "Ni", "Ge", "Ge", "Ge", "Ge", "Ge", "Ge", "Ni", "Ni", "Ni", "Ni", "Ni", "Ni", "Ni", "Ni", "Ni", "Ni", "Ni", "Ni", "Ni", "Ni", "Ni", "Ni", "Ni", "Ni", "Ge", "Ge", "Ge", "Ge", "Ge", "Ge", "Ni", "Ni", "Ni", "Ni", "Ni", "Ni"], "cartesian_positions_angstrom": [[0.548, 3.624, -15.643], [-8.845, 12.98, -15.641], [-9.19, 10.537, -15.586], [-5.384, 12.259, -15.558], [-2.903, 4.351, -15.558], [-2.551, 6.761, -15.555], [-5.728, 9.851, -15.557], [0.899, 6.07, -15.586], [0.212, 1.206, -15.575], [-8.513, 15.396, -15.576], [-6.053, 7.431, -15.536], [-2.222, 9.18, -15.535], [2.45, 4.511, -14.477], [-10.746, 12.088, -14.474], [-1.342, 2.804, -14.344], [-6.952, 13.805, -14.34], [-4.139, 8.307, -14.313], [-7.652, 8.968, -14.308], [-0.628, 7.636, -14.302], [-7.313, 11.374, -14.32], [-0.972, 5.233, -14.318], [-4.469, 5.901, -14.283], [-3.809, 10.708, -14.283], [-10.385, 14.534, -14.262], [0.608, 3.69, -13.143], [-8.906, 12.922, -13.142], [-5.698, 9.81, -13.012], [-2.587, 6.808, -13.009], [-2.851, 4.406, -12.958], [-5.436, 12.211, -12.958], [-9.223, 10.475, -12.988], [-6.095, 7.432, -12.956], [-2.183, 9.184, -12.954], [0.948, 6.133, -12.973], [-8.285, 15.391, -12.927], [-0.023, 1.229, -12.923], [-1.235, 3.106, -11.93], [-7.057, 13.51, -11.935], [-0.623, 7.697, -11.938], [-7.66, 8.912, -11.941], [-4.142, 8.312, -11.942], [-10.679, 12.626, -11.726], [2.377, 4.02, -11.726], [-2.316, 5.746, -10.628], [-6.002, 10.876, -10.628], [-2.078, 10.393, -10.6], [2.082, 2.086, -9.896], [2.001, 5.906, -9.814], [-10.309, 10.726, -9.828], [-4.223, 6.167, -8.814], [-4.087, 10.462, -8.816], [-8.014, 10.511, -8.678], [-0.297, 6.123, -8.675], [-8.284, 14.583, -8.357], [-0.017, 2.056, -8.354], [-4.028, 12.492, -7.368], [-8.186, 12.441, -7.157], [-0.126, 8.295, -7.365], [-4.155, 8.316, -7.446], [0.005, 0.008, -7.036], [-0.12, 4.196, -7.153], [-6.082, 12.478, -5.912], [-10.307, 12.458, -5.856], [-2.146, 8.311, -5.964], [-6.163, 8.312, -5.965], [2.003, 4.166, -5.855], [-2.226, 4.145, -5.911], [-6.233, 10.389, -4.298], [-6.233, 14.545, -4.298], [-2.078, 6.233, -4.298], [-6.233, 6.233, -4.298], [2.078, 2.078, -4.298], [2.078, 6.233, -4.298], [-4.156, 10.389, -2.695], [-8.311, 10.389, -2.695], [0.0, 6.233, -2.695], [-4.156, 6.233, -2.695], [-8.311, 14.545, -2.695], [0.0, 2.078, -2.695], [-4.156, 12.467, -1.348], [-8.311, 12.467, -1.348], [0.0, 8.311, -1.348], [-4.156, 8.311, -1.348], [0.0, 0.0, -1.348], [0.0, 4.156, -1.348], [-6.233, 12.467, 0.0], [-10.389, 12.467, 0.0], [-2.078, 8.311, 0.0], [-6.233, 8.311, 0.0], [2.078, 4.156, 0.0], [-2.078, 4.156, 0.0], [-6.233, 10.389, 1.603], [-6.233, 14.545, 1.603], [-2.078, 6.233, 1.603], [-6.233, 6.233, 1.603], [2.078, 2.078, 1.603], [2.078, 6.233, 1.603], [-4.156, 10.389, 3.206], [-8.311, 10.389, 3.206], [0.0, 6.233, 3.206], [-4.156, 6.233, 3.206], [-8.311, 14.545, 3.206], [0.0, 2.078, 3.206], [-4.156, 12.467, 4.554], [-8.311, 12.467, 4.554], [0.0, 8.311, 4.554], [-4.156, 8.311, 4.554], [0.0, 0.0, 4.554], [0.0, 4.156, 4.554], [-6.219, 12.431, 5.893], [-10.359, 12.446, 5.989], [-2.077, 8.375, 5.833], [-6.255, 8.328, 5.923], [2.111, 4.0, 5.981], [-2.115, 4.192, 5.876], [1.925, 6.187, 7.385], [-6.551, 14.461, 7.514], [-2.197, 6.341, 7.469], [-2.153, 10.422, 7.556], [-6.052, 10.395, 7.571], [-9.827, 14.384, 7.775], [-0.217, 3.254, 8.835], [-0.168, 7.192, 9.244], [-3.781, 7.688, 9.328], [-8.204, 8.552, 9.605], [-7.852, 11.716, 9.661], [-7.822, 14.099, 9.663], [1.319, 1.984, 9.94], [-2.181, 2.615, 9.912], [-4.682, 10.242, 9.945], [-11.703, 12.221, 10.026], [-5.414, 5.731, 10.053], [-1.892, 5.171, 10.107], [1.624, 4.44, 10.146], [-9.851, 10.48, 10.898], [-9.578, 12.858, 11.029], [-6.797, 9.806, 11.075], [-6.074, 12.272, 11.093], [-3.869, 4.241, 11.202], [-0.338, 3.563, 11.26], [-7.014, 7.303, 11.215], [-9.319, 15.343, 11.267], [-3.144, 8.993, 11.246], [-0.643, 1.15, 11.302], [0.022, 5.976, 11.288], [-3.489, 6.6, 11.317], [-8.114, 11.357, 12.386], [-11.516, 12.012, 12.432], [-4.766, 10.549, 12.417], [-5.12, 8.184, 12.448], [-7.824, 13.739, 12.47], [1.268, 1.998, 12.521], [-2.238, 2.676, 12.517], [-1.582, 7.493, 12.511], [-5.429, 5.767, 12.512], [-1.907, 5.083, 12.54], [1.584, 4.411, 12.568], [-8.458, 8.829, 12.598], [-10.028, 10.428, 13.626], [-6.245, 12.169, 13.721], [-9.682, 12.872, 13.732], [-0.333, 3.523, 13.778], [-3.826, 4.202, 13.752], [-6.615, 9.754, 13.736], [-3.177, 9.035, 13.752], [-6.988, 7.296, 13.759], [-9.289, 15.315, 13.777], [0.004, 5.942, 13.792], [-0.655, 1.106, 13.8], [-3.503, 6.623, 13.785], [-5.395, 5.75, 15.029], [-1.912, 5.075, 15.051], [-4.71, 10.603, 15.011], [-11.572, 12.019, 15.028], [-8.156, 11.318, 14.981], [1.576, 4.398, 15.064], [-5.065, 8.176, 14.989], [-1.579, 7.495, 15.009], [-8.509, 8.892, 15.023], [1.245, 1.979, 15.025], [-7.769, 13.746, 14.983], [-2.245, 2.662, 15.038], [-3.825, 4.21, 16.283], [-3.479, 6.635, 16.287], [-0.336, 3.523, 16.304], [-0.001, 5.949, 16.305], [-3.15, 9.054, 16.26], [-6.951, 7.322, 16.27], [-10.046, 10.459, 16.249], [-9.675, 12.883, 16.273], [-6.601, 9.751, 16.264], [-6.257, 12.18, 16.252], [-9.328, 15.302, 16.295], [-0.672, 1.109, 16.307], [-1.57, 7.492, 17.542], [-2.248, 2.653, 17.564], [-5.045, 8.186, 17.512], [-7.785, 13.746, 17.533], [-8.499, 8.888, 17.518], [1.227, 1.972, 17.562], [-5.388, 5.76, 17.531], [-1.913, 5.069, 17.555], [-4.697, 10.617, 17.518], [-11.586, 12.02, 17.549], [-8.147, 11.313, 17.523], [1.568, 4.392, 17.568], [-0.004, 5.939, 18.825], [-3.824, 4.198, 18.814], [-0.68, 1.104, 18.835], [-0.35, 3.519, 18.834], [-3.477, 6.621, 18.798], [-3.135, 9.044, 18.769], [-6.245, 12.191, 18.766], [-10.048, 10.461, 18.789], [-6.952, 7.319, 18.781], [-6.585, 9.759, 18.782], [-9.684, 12.888, 18.812], [-9.341, 15.305, 18.821], [-1.922, 5.06, 20.062], [1.562, 4.388, 20.073], [-5.386, 5.749, 20.037], [-8.139, 11.329, 20.034], [-4.688, 10.615, 20.036], [-11.586, 12.025, 20.061], [-1.581, 7.484, 20.073], [-2.261, 2.645, 20.11], [-5.05, 8.175, 20.008], [-7.781, 13.756, 20.075], [-8.482, 8.902, 20.007], [1.224, 1.978, 20.11]]}, "structure_relaxed_in_r2scan": {"lattice_angstrom": [[4.156, 4.156, 0.0], [-12.467, 12.467, 0.0], [5.702, -3.921, 36.901]], "species": ["Ni", "Ni", "Ni", "Ni", "Ni", "Ni", "Ni", "Ni", "Ni", "Ni", "Ni", "Ni", "Ge", "Ge", "Ni", "Ni", "Ni", "Ni", "Ni", "Ge", "Ge", "Ge", "Ge", "Ni", "Ni", "Ni", "Ni", "Ni", "Ni", "Ni", "Ni", "Ni", "Ni", "Ni", "Ni", "Ni", "As", "As", "As", "As", "As", "As", "As", "In", "In", "In", "In", "In", "In", "As", "As", "As", "As", "As", "As", "Al", "Al", "Al", "Al", "Al", "Al", "As", "As", "As", "As", "As", "As", "In", "In", "In", "In", "In", "In", "As", "As", "As", "As", "As", "As", "Al", "Al", "Al", "Al", "Al", "Al", "As", "As", "As", "As", "As", "As", "In", "In", "In", "In", "In", "In", "As", "As", "As", "As", "As", "As", "Al", "Al", "Al", "Al", "Al", "Al", "As", "As", "As", "As", "As", "As", "In", "In", "In", "In", "In", "In", "As", "As", "As", "As", "As", "Ni", "Ni", "Ni", "Al", "As", "Al", "Al", "Al", "Al", "Ni", "Ni", "Ni", "Ni", "Ni", "Ni", "Ni", "Ni", "Ni", "Ni", "Ni", "Ni", "Ni", "Ni", "Ge", "Ge", "Ge", "Ge", "Ge", "Ni", "Ni", "Ni", "Ge", "Ni", "Ni", "Ni", "Ni", "Ni", "Ni", "Ni", "Ni", "Ni", "Ni", "Ni", "Ni", "Ge", "Ge", "Ge", "Ge", "Ge", "Ge", "Ni", "Ni", "Ni", "Ni", "Ni", "Ni", "Ni", "Ni", "Ni", "Ni", "Ni", "Ni", "Ni", "Ni", "Ni", "Ni", "Ni", "Ni", "Ge", "Ge", "Ge", "Ge", "Ge", "Ge", "Ni", "Ni", "Ni", "Ni", "Ni", "Ni", "Ni", "Ni", "Ni", "Ni", "Ni", "Ni", "Ni", "Ni", "Ni", "Ni", "Ni", "Ni", "Ge", "Ge", "Ge", "Ge", "Ge", "Ge", "Ni", "Ni", "Ni", "Ni", "Ni", "Ni"], "cartesian_positions_angstrom": [[0.544, 3.629, -15.663], [-8.846, 12.972, -15.666], [-9.199, 10.542, -15.574], [-5.399, 12.258, -15.557], [-2.89, 4.349, -15.552], [-2.549, 6.754, -15.533], [-5.732, 9.855, -15.538], [0.905, 6.06, -15.565], [0.196, 1.202, -15.592], [-8.501, 15.397, -15.594], [-6.056, 7.428, -15.516], [-2.221, 9.182, -15.513], [2.457, 4.498, -14.484], [-10.755, 12.1, -14.488], [-1.322, 2.804, -14.356], [-6.977, 13.801, -14.36], [-4.141, 8.306, -14.307], [-7.678, 8.986, -14.321], [-0.606, 7.617, -14.314], [-7.349, 11.376, -14.293], [-0.941, 5.231, -14.287], [-4.466, 5.9, -14.252], [-3.818, 10.71, -14.254], [-10.387, 14.532, -14.308], [0.623, 3.655, -13.18], [-8.922, 12.953, -13.181], [-5.714, 9.801, -13.008], [-2.573, 6.81, -13.003], [-2.844, 4.401, -12.993], [-5.448, 12.21, -12.996], [-9.335, 10.509, -12.916], [-6.125, 7.445, -12.957], [-2.162, 9.166, -12.954], [1.06, 6.095, -12.888], [-8.269, 15.388, -12.923], [-0.04, 1.226, -12.912], [-1.196, 3.156, -11.907], [-7.098, 13.464, -11.92], [-0.576, 7.637, -11.971], [-7.713, 8.972, -11.975], [-4.145, 8.307, -11.953], [-10.666, 12.526, -11.735], [2.36, 4.104, -11.729], [-2.377, 5.744, -10.637], [-5.928, 10.873, -10.643], [-2.073, 10.386, -10.62], [2.079, 2.078, -9.973], [1.989, 5.953, -9.801], [-10.301, 10.672, -9.811], [-4.245, 6.162, -8.784], [-4.062, 10.462, -8.787], [-7.988, 10.488, -8.684], [-0.324, 6.137, -8.678], [-8.31, 14.567, -8.374], [0.003, 2.058, -8.371], [-4.031, 12.502, -7.349], [-8.198, 12.426, -7.169], [-0.123, 8.279, -7.346], [-4.155, 8.313, -7.425], [0.003, 0.0, -7.055], [-0.111, 4.198, -7.165], [-6.093, 12.479, -5.908], [-10.315, 12.454, -5.86], [-2.144, 8.311, -5.945], [-6.166, 8.312, -5.947], [2.008, 4.169, -5.86], [-2.216, 4.144, -5.906], [-6.233, 10.389, -4.298], [-6.233, 14.545, -4.298], [-2.078, 6.233, -4.298], [-6.233, 6.233, -4.298], [2.078, 2.078, -4.298], [2.078, 6.233, -4.298], [-4.156, 10.389, -2.695], [-8.311, 10.389, -2.695], [0.0, 6.233, -2.695], [-4.156, 6.233, -2.695], [-8.311, 14.545, -2.695], [0.0, 2.078, -2.695], [-4.156, 12.467, -1.348], [-8.311, 12.467, -1.348], [0.0, 8.311, -1.348], [-4.156, 8.311, -1.348], [0.0, 0.0, -1.348], [0.0, 4.156, -1.348], [-6.233, 12.467, 0.0], [-10.389, 12.467, 0.0], [-2.078, 8.311, 0.0], [-6.233, 8.311, 0.0], [2.078, 4.156, 0.0], [-2.078, 4.156, 0.0], [-6.233, 10.389, 1.603], [-6.233, 14.545, 1.603], [-2.078, 6.233, 1.603], [-6.233, 6.233, 1.603], [2.078, 2.078, 1.603], [2.078, 6.233, 1.603], [-4.156, 10.389, 3.206], [-8.311, 10.389, 3.206], [0.0, 6.233, 3.206], [-4.156, 6.233, 3.206], [-8.311, 14.545, 3.206], [0.0, 2.078, 3.206], [-4.156, 12.467, 4.554], [-8.311, 12.467, 4.554], [0.0, 8.311, 4.554], [-4.156, 8.311, 4.554], [0.0, 0.0, 4.554], [0.0, 4.156, 4.554], [-6.216, 12.454, 5.868], [-10.356, 12.469, 5.966], [-2.074, 8.422, 5.826], [-6.254, 8.35, 5.915], [2.106, 4.009, 5.98], [-2.116, 4.213, 5.9], [1.885, 6.196, 7.399], [-6.53, 14.485, 7.513], [-2.202, 6.412, 7.455], [-2.246, 10.47, 7.583], [-6.015, 10.438, 7.553], [-9.827, 14.388, 7.794], [-0.228, 3.273, 8.806], [-0.171, 7.199, 9.266], [-3.826, 7.623, 9.328], [-8.226, 8.551, 9.639], [-7.856, 11.691, 9.584], [-7.809, 14.089, 9.658], [1.283, 1.983, 9.935], [-2.18, 2.607, 9.925], [-4.69, 10.215, 9.917], [-11.717, 12.199, 10.061], [-5.422, 5.686, 10.025], [-1.867, 5.153, 10.124], [1.607, 4.431, 10.141], [-9.839, 10.475, 10.894], [-9.599, 12.836, 11.024], [-6.818, 9.787, 11.059], [-6.106, 12.252, 11.086], [-3.832, 4.23, 11.214], [-0.332, 3.544, 11.282], [-7.012, 7.273, 11.215], [-9.34, 15.318, 11.285], [-3.152, 8.963, 11.223], [-0.668, 1.144, 11.311], [0.036, 5.972, 11.321], [-3.477, 6.575, 11.345], [-8.12, 11.335, 12.407], [-11.534, 12.009, 12.448], [-4.765, 10.534, 12.39], [-5.13, 8.165, 12.42], [-7.825, 13.723, 12.433], [1.267, 1.977, 12.518], [-2.232, 2.672, 12.538], [-1.584, 7.484, 12.504], [-5.425, 5.739, 12.507], [-1.882, 5.07, 12.564], [1.586, 4.393, 12.574], [-8.458, 8.804, 12.593], [-10.041, 10.4, 13.618], [-6.234, 12.149, 13.722], [-9.682, 12.859, 13.727], [-0.32, 3.51, 13.794], [-3.824, 4.187, 13.744], [-6.617, 9.735, 13.731], [-3.193, 9.017, 13.734], [-6.977, 7.275, 13.755], [-9.288, 15.3, 13.786], [0.023, 5.931, 13.815], [-0.653, 1.098, 13.804], [-3.492, 6.603, 13.795], [-5.394, 5.74, 15.011], [-1.908, 5.071, 15.052], [-4.71, 10.593, 14.994], [-11.568, 12.005, 15.032], [-8.161, 11.305, 14.967], [1.585, 4.39, 15.073], [-5.064, 8.166, 14.983], [-1.57, 7.494, 15.014], [-8.505, 8.885, 15.022], [1.251, 1.968, 15.027], [-7.768, 13.729, 14.978], [-2.232, 2.657, 15.054], [-3.815, 4.206, 16.279], [-3.478, 6.63, 16.283], [-0.325, 3.517, 16.313], [0.007, 5.943, 16.313], [-3.143, 9.048, 16.247], [-6.953, 7.311, 16.262], [-10.044, 10.454, 16.24], [-9.673, 12.879, 16.271], [-6.595, 9.743, 16.259], [-6.258, 12.17, 16.245], [-9.323, 15.298, 16.305], [-0.666, 1.105, 16.316], [-1.57, 7.487, 17.535], [-2.245, 2.649, 17.573], [-5.048, 8.182, 17.495], [-7.779, 13.742, 17.526], [-8.495, 8.881, 17.507], [1.234, 1.968, 17.566], [-5.383, 5.754, 17.522], [-1.905, 5.063, 17.562], [-4.696, 10.61, 17.508], [-11.58, 12.016, 17.556], [-8.148, 11.307, 17.514], [1.576, 4.388, 17.581], [0.002, 5.933, 18.84], [-3.825, 4.189, 18.812], [-0.674, 1.104, 18.854], [-0.341, 3.51, 18.85], [-3.477, 6.613, 18.798], [-3.132, 9.032, 18.752], [-6.246, 12.191, 18.753], [-10.042, 10.457, 18.795], [-6.949, 7.308, 18.772], [-6.586, 9.759, 18.775], [-9.674, 12.887, 18.816], [-9.336, 15.303, 18.839], [-1.926, 5.056, 20.058], [1.566, 4.385, 20.082], [-5.385, 5.746, 20.029], [-8.136, 11.324, 20.031], [-4.686, 10.611, 20.027], [-11.574, 12.022, 20.059], [-1.579, 7.473, 20.072], [-2.259, 2.645, 20.129], [-5.046, 8.174, 19.983], [-7.775, 13.76, 20.078], [-8.482, 8.894, 19.988], [1.234, 1.97, 20.129]]}}, {"contact_face": "(111)", "contact_strains_percent": [-0.2, -4.0], "area_angstrom2": 103.6, "formula": "Al22As46Ge35In24Ni104", "electron_barrier_eV": 0.55, "hole_barrier_eV": 0.81, "interface_energy_J_per_m2": 1.1, "rough_electron_barriers_at_the_semiconductors_upper_and_lower_faces_from_the_field_in_its_middle_eV": [0.3, 0.8], "depth_of_the_deepest_atom_whose_bonding_differs_from_the_bulks_angstrom": 4.4, "k_mesh": [4, 2, 1], "largest_force_eV_per_angstrom": 0.052, "relaxation_settled": true, "thickest_mixed_layer_angstrom": 0.6, "contact_atoms": 139, "contact_atoms_over_3.6_angstrom_from_the_semiconductors": 96, "structure_from_the_learned_potential": {"lattice_angstrom": [[-8.311, 0.0, 0.0], [-4.156, -12.467, 0.0], [2.276, -6.05, 36.952]], "species": ["Ni", "Ni", "Ge", "Ni", "Ge", "Ni", "Ge", "Ge", "Ni", "Ni", "Ni", "Ni", "Ge", "Ni", "Ni", "Ni", "Ni", "Ni", "Ni", "Ni", "Ge", "Ge", "Ge", "Ge", "Ni", "Ni", "Ni", "Ni", "Ni", "Ge", "Ni", "Ni", "Ni", "Ni", "Ni", "Ni", "Ni", "Ni", "Ni", "Ni", "As", "As", "As", "As", "In", "In", "In", "In", "In", "As", "As", "As", "As", "As", "In", "Al", "Al", "Al", "Al", "Al", "Al", "As", "As", "As", "As", "As", "As", "As", "In", "In", "In", "In", "In", "In", "As", "As", "As", "As", "As", "As", "Al", "Al", "Al", "Al", "Al", "Al", "As", "As", "As", "As", "As", "As", "In", "In", "In", "In", "In", "In", "As", "As", "As", "As", "As", "As", "Al", "Al", "Al", "Al", "Al", "Al", "As", "As", "As", "As", "As", "As", "In", "In", "In", "In", "In", "In", "As", "As", "As", "As", "As", "Al", "As", "Al", "Al", "Ni", "Ni", "Ni", "Al", "Ni", "Ni", "Ni", "Ni", "Ni", "Ni", "Ni", "Ni", "Ni", "Ni", "Ge", "Ni", "Ge", "Ge", "Ge", "Ge", "Ni", "Ni", "Ni", "Ni", "Ni", "Ni", "Ni", "Ni", "Ni", "Ni", "Ni", "Ni", "Ge", "Ni", "Ni", "Ge", "Ni", "Ge", "Ge", "Ge", "Ge", "Ge", "Ge", "Ge", "Ge", "Ni", "Ni", "Ni", "Ni", "Ni", "Ni", "Ni", "Ni", "Ni", "Ni", "Ni", "Ni", "Ni", "Ni", "Ni", "Ge", "Ge", "Ge", "Ge", "Ge", "Ni", "Ni", "Ni", "Ni", "Ni", "Ni", "Ni", "Ni", "Ni", "Ni", "Ni", "Ni", "Ni", "Ni", "Ni", "Ge", "Ge", "Ge", "Ge", "Ge", "Ni", "Ni", "Ni", "Ni", "Ni", "Ni", "Ni", "Ni", "Ni", "Ni", "Ni", "Ni", "Ni", "Ni", "Ni"], "cartesian_positions_angstrom": [[-3.457, -5.216, -15.152], [-3.455, -2.746, -15.137], [-5.564, -8.964, -15.081], [-11.776, -10.24, -15.091], [-9.71, -11.472, -15.042], [-7.627, -0.272, -15.109], [-5.562, -3.985, -15.06], [-1.399, -1.491, -15.017], [-3.453, -7.721, -15.144], [-5.565, -11.482, -15.052], [-9.705, -3.984, -15.059], [-5.556, -1.515, -15.098], [-9.702, -6.468, -15.053], [-7.626, -10.222, -15.064], [-5.563, -6.467, -15.121], [-3.463, -0.243, -15.057], [-7.628, -2.75, -15.052], [-7.626, -7.715, -15.074], [-7.629, -5.227, -15.059], [-9.715, -8.983, -15.039], [-4.15, -6.43, -13.202], [-4.134, -1.519, -13.144], [-4.174, -11.538, -13.106], [-8.309, -8.927, -13.071], [-4.105, -3.98, -13.069], [-4.159, -8.937, -13.107], [-2.086, -2.745, -12.946], [-6.229, -10.204, -12.937], [-2.087, -5.203, -12.948], [-8.34, -3.985, -12.995], [-8.334, -1.52, -12.964], [-8.323, -6.455, -12.965], [-8.297, -11.438, -12.962], [-10.454, -10.231, -12.832], [-6.26, -5.245, -12.919], [-6.254, -2.739, -12.895], [-6.264, -0.326, -12.999], [-2.096, -0.238, -12.767], [-6.241, -7.654, -12.929], [-10.394, -7.679, -12.917], [-5.291, -4.034, -11.182], [-9.696, -11.689, -11.174], [-5.454, -8.887, -11.121], [-11.194, -8.819, -11.116], [-6.767, -11.301, -10.584], [-2.022, -1.801, -10.537], [-10.375, -6.114, -10.55], [-6.373, -6.399, -10.402], [-6.41, -1.722, -10.376], [-4.149, -6.236, -8.764], [-4.131, -1.976, -8.787], [-8.394, -2.039, -8.696], [-8.386, -6.226, -8.738], [-8.022, -10.349, -8.369], [-10.497, -10.365, -8.993], [-8.257, -8.186, -7.205], [-8.302, -4.144, -7.338], [-4.194, -8.263, -7.276], [-4.152, -4.115, -7.416], [-4.11, -0.069, -7.209], [-0.045, -0.078, -7.155], [-4.626, -10.487, -8.376], [-10.391, -8.312, -5.936], [-2.087, -4.15, -5.976], [-6.209, -8.259, -5.861], [-6.214, -4.146, -5.976], [-10.378, -12.487, -5.903], [-6.248, -12.505, -5.824], [-10.389, -10.389, -4.298], [-2.078, -6.233, -4.298], [-6.233, -10.389, -4.298], [-6.233, -6.233, -4.298], [-6.233, -2.078, -4.298], [-2.078, -2.078, -4.298], [-8.311, -10.389, -2.695], [-8.311, -6.233, -2.695], [-4.156, -10.389, -2.695], [-4.156, -6.233, -2.695], [-4.156, -2.078, -2.695], [-8.311, -2.078, -2.695], [-8.311, -8.311, -1.348], [-8.311, -4.156, -1.348], [-4.156, -8.311, -1.348], [-4.156, -4.156, -1.348], [-4.156, 0.0, -1.348], [0.0, 0.0, -1.348], [-10.389, -8.311, 0.0], [-2.078, -4.156, 0.0], [-6.233, -8.311, 0.0], [-6.233, -4.156, 0.0], [-10.389, -12.467, 0.0], [-6.233, -12.467, 0.0], [-10.389, -10.389, 1.603], [-2.078, -6.233, 1.603], [-6.233, -10.389, 1.603], [-6.233, -6.233, 1.603], [-6.233, -2.078, 1.603], [-2.078, -2.078, 1.603], [-8.311, -10.389, 3.206], [-8.311, -6.233, 3.206], [-4.156, -10.389, 3.206], [-4.156, -6.233, 3.206], [-4.156, -2.078, 3.206], [-8.311, -2.078, 3.206], [-8.311, -8.311, 4.554], [-8.311, -4.156, 4.554], [-4.156, -8.311, 4.554], [-4.156, -4.156, 4.554], [-4.156, 0.0, 4.554], [0.0, 0.0, 4.554], [-10.373, -8.367, 5.9], [-2.091, -4.141, 5.912], [-6.276, -8.268, 5.944], [-6.226, -4.25, 5.911], [-10.363, -12.478, 5.929], [-6.235, -12.454, 5.925], [-6.154, -2.15, 7.429], [-10.29, -10.413, 7.537], [-6.23, -10.34, 7.564], [-10.544, -6.299, 7.445], [-2.051, -2.082, 7.585], [-6.566, -6.227, 7.678], [-4.444, -7.009, 9.163], [-4.024, -10.299, 9.116], [-8.124, -2.283, 9.114], [-4.294, -2.491, 9.325], [-8.362, -10.136, 9.305], [-3.238, -4.848, 9.635], [-8.718, -5.566, 9.413], [-7.476, -12.525, 9.588], [-4.841, -12.535, 9.616], [-4.101, -8.72, 10.841], [-10.305, -9.956, 11.507], [-8.203, -3.796, 10.863], [-6.199, -7.537, 11.363], [-4.145, -6.261, 11.428], [-4.033, -3.756, 11.518], [-4.015, -11.199, 11.426], [-4.07, -1.322, 11.44], [-8.144, -8.833, 11.324], [-8.271, -11.294, 11.449], [-8.203, -6.332, 11.468], [-6.135, -2.55, 11.533], [-8.179, -1.359, 11.449], [-1.941, -5.017, 11.55], [-10.308, -7.568, 11.558], [-6.154, -12.545, 11.562], [-6.177, -4.9, 11.594], [-10.319, -12.523, 11.592], [-6.111, -10.122, 11.643], [-1.93, -2.579, 11.671], [-2.685, -8.782, 13.562], [-6.787, -6.305, 13.554], [-4.73, -5.041, 13.584], [-10.975, -11.265, 13.579], [-6.798, -8.774, 13.555], [-2.658, -6.304, 13.554], [-4.725, -10.016, 13.573], [-6.844, -3.8, 13.599], [-8.892, -12.534, 13.558], [-8.876, -7.569, 13.545], [-8.878, -2.576, 13.592], [-2.657, -3.814, 13.639], [-8.89, -10.018, 13.55], [-6.83, -1.312, 13.605], [-6.835, -11.282, 13.622], [-4.721, -12.521, 13.558], [-2.669, -1.314, 13.618], [-8.867, -5.066, 13.591], [-4.745, -2.548, 13.615], [-4.702, -7.53, 13.649], [-3.326, -5.052, 15.683], [-7.482, -2.55, 15.692], [-7.485, -12.528, 15.685], [-3.327, -10.034, 15.669], [-7.486, -7.538, 15.661], [-5.403, -3.802, 15.659], [-3.324, -2.555, 15.684], [-5.403, -1.302, 15.657], [-1.248, -1.304, 15.658], [-11.64, -12.518, 15.653], [-5.409, -11.279, 15.659], [-9.553, -11.278, 15.629], [-7.484, -10.024, 15.663], [-9.558, -8.785, 15.634], [-5.41, -8.789, 15.657], [-3.32, -7.54, 15.661], [-5.411, -6.291, 15.665], [-9.558, -6.296, 15.635], [-7.481, -5.044, 15.663], [-1.242, -3.8, 15.673], [-10.236, -7.54, 17.731], [-6.085, -5.049, 17.743], [-1.928, -2.555, 17.745], [-10.241, -12.524, 17.716], [-6.087, -10.034, 17.741], [-4.004, -6.301, 17.734], [-1.928, -5.052, 17.735], [-4.005, -3.807, 17.738], [-8.164, -3.804, 17.744], [-6.084, -2.56, 17.729], [-8.164, -1.307, 17.727], [-4.006, -1.312, 17.734], [-6.086, -12.53, 17.738], [-8.162, -11.28, 17.72], [-4.013, -11.279, 17.726], [-10.24, -10.033, 17.703], [-4.011, -8.791, 17.725], [-8.162, -8.784, 17.726], [-6.086, -7.543, 17.734], [-8.16, -6.293, 17.72], [-8.832, -10.027, 19.757], [-4.686, -7.55, 19.783], [-8.842, -5.046, 19.794], [-4.683, -2.562, 19.782], [-4.691, -12.522, 19.784], [-10.916, -8.789, 19.779], [-8.839, -7.526, 19.793], [-2.607, -6.291, 19.818], [-6.77, -6.294, 19.809], [-4.685, -5.054, 19.797], [-6.768, -3.803, 19.817], [-2.611, -3.803, 19.82], [-8.844, -2.55, 19.808], [-2.616, -1.308, 19.824], [-6.764, -1.308, 19.782], [-8.84, -12.525, 19.768], [-10.919, -11.276, 19.773], [-6.766, -11.28, 19.815], [-4.685, -10.032, 19.811], [-6.767, -8.782, 19.824]]}, "structure_relaxed_in_r2scan": {"lattice_angstrom": [[-8.311, 0.0, 0.0], [-4.156, -12.467, 0.0], [2.287, -6.056, 36.97]], "species": ["Ni", "Ni", "Ge", "Ni", "Ge", "Ni", "Ge", "Ge", "Ni", "Ni", "Ni", "Ni", "Ge", "Ni", "Ni", "Ni", "Ni", "Ni", "Ni", "Ni", "Ge", "Ge", "Ge", "Ge", "Ni", "Ni", "Ni", "Ni", "Ni", "Ge", "Ni", "Ni", "Ni", "Ni", "Ni", "Ni", "Ni", "Ni", "Ni", "Ni", "As", "As", "As", "As", "In", "In", "In", "In", "In", "As", "As", "As", "As", "As", "In", "Al", "Al", "Al", "Al", "Al", "Al", "As", "As", "As", "As", "As", "As", "As", "In", "In", "In", "In", "In", "In", "As", "As", "As", "As", "As", "As", "Al", "Al", "Al", "Al", "Al", "Al", "As", "As", "As", "As", "As", "As", "In", "In", "In", "In", "In", "In", "As", "As", "As", "As", "As", "As", "Al", "Al", "Al", "Al", "Al", "Al", "As", "As", "As", "As", "As", "As", "In", "In", "In", "In", "In", "In", "As", "As", "As", "As", "As", "Al", "As", "Al", "Al", "Ni", "Ni", "Ni", "Al", "Ni", "Ni", "Ni", "Ni", "Ni", "Ni", "Ni", "Ni", "Ni", "Ni", "Ge", "Ni", "Ge", "Ge", "Ge", "Ge", "Ni", "Ni", "Ni", "Ni", "Ni", "Ni", "Ni", "Ni", "Ni", "Ni", "Ni", "Ni", "Ge", "Ni", "Ni", "Ge", "Ni", "Ge", "Ge", "Ge", "Ge", "Ge", "Ge", "Ge", "Ge", "Ni", "Ni", "Ni", "Ni", "Ni", "Ni", "Ni", "Ni", "Ni", "Ni", "Ni", "Ni", "Ni", "Ni", "Ni", "Ge", "Ge", "Ge", "Ge", "Ge", "Ni", "Ni", "Ni", "Ni", "Ni", "Ni", "Ni", "Ni", "Ni", "Ni", "Ni", "Ni", "Ni", "Ni", "Ni", "Ge", "Ge", "Ge", "Ge", "Ge", "Ni", "Ni", "Ni", "Ni", "Ni", "Ni", "Ni", "Ni", "Ni", "Ni", "Ni", "Ni", "Ni", "Ni", "Ni"], "cartesian_positions_angstrom": [[-3.448, -5.217, -15.175], [-3.448, -2.739, -15.162], [-5.561, -8.96, -15.071], [-11.773, -10.238, -15.11], [-9.72, -11.468, -15.06], [-7.631, -0.274, -15.12], [-5.567, -3.986, -15.078], [-1.399, -1.492, -15.007], [-3.451, -7.729, -15.153], [-5.567, -11.48, -15.046], [-9.704, -3.978, -15.073], [-5.557, -1.514, -15.112], [-9.709, -6.47, -15.025], [-7.623, -10.22, -15.078], [-5.563, -6.468, -15.134], [-3.463, -0.24, -15.077], [-7.627, -2.743, -15.072], [-7.629, -7.707, -15.087], [-7.632, -5.232, -15.079], [-9.717, -8.981, -15.044], [-4.152, -6.442, -13.216], [-4.137, -1.522, -13.161], [-4.176, -11.53, -13.108], [-8.317, -8.916, -13.082], [-4.13, -3.979, -13.122], [-4.17, -8.962, -13.093], [-2.103, -2.752, -12.944], [-6.248, -10.2, -12.931], [-2.104, -5.184, -12.947], [-8.341, -3.982, -13.013], [-8.339, -1.514, -12.958], [-8.326, -6.442, -12.955], [-8.304, -11.446, -13.003], [-10.439, -10.23, -12.829], [-6.259, -5.237, -12.941], [-6.26, -2.733, -12.908], [-6.264, -0.317, -13.021], [-2.106, -0.225, -12.774], [-6.248, -7.659, -12.939], [-10.402, -7.692, -12.918], [-5.256, -4.034, -11.194], [-9.684, -11.688, -11.188], [-5.468, -8.878, -11.111], [-11.184, -8.81, -11.078], [-6.764, -11.295, -10.57], [-1.987, -1.837, -10.558], [-10.347, -6.1, -10.574], [-6.38, -6.379, -10.409], [-6.4, -1.724, -10.369], [-4.151, -6.251, -8.781], [-4.128, -1.963, -8.782], [-8.389, -2.042, -8.677], [-8.389, -6.218, -8.722], [-8.017, -10.348, -8.36], [-10.498, -10.366, -9.012], [-8.267, -8.184, -7.203], [-8.298, -4.146, -7.326], [-4.204, -8.273, -7.29], [-4.149, -4.123, -7.421], [-4.112, -0.065, -7.201], [-0.045, -0.084, -7.142], [-4.639, -10.517, -8.384], [-10.402, -8.312, -5.925], [-2.086, -4.152, -5.959], [-6.216, -8.263, -5.854], [-6.21, -4.147, -5.959], [-10.378, -12.487, -5.884], [-6.252, -12.503, -5.806], [-10.389, -10.389, -4.298], [-2.078, -6.233, -4.298], [-6.233, -10.389, -4.298], [-6.233, -6.233, -4.298], [-6.233, -2.078, -4.298], [-2.078, -2.078, -4.298], [-8.311, -10.389, -2.695], [-8.311, -6.233, -2.695], [-4.156, -10.389, -2.695], [-4.156, -6.233, -2.695], [-4.156, -2.078, -2.695], [-8.311, -2.078, -2.695], [-8.311, -8.311, -1.348], [-8.311, -4.156, -1.348], [-4.156, -8.311, -1.348], [-4.156, -4.156, -1.348], [-4.156, 0.0, -1.348], [0.0, 0.0, -1.348], [-10.389, -8.311, 0.0], [-2.078, -4.156, 0.0], [-6.233, -8.311, 0.0], [-6.233, -4.156, 0.0], [-10.389, -12.467, 0.0], [-6.233, -12.467, 0.0], [-10.389, -10.389, 1.603], [-2.078, -6.233, 1.603], [-6.233, -10.389, 1.603], [-6.233, -6.233, 1.603], [-6.233, -2.078, 1.603], [-2.078, -2.078, 1.603], [-8.311, -10.389, 3.206], [-8.311, -6.233, 3.206], [-4.156, -10.389, 3.206], [-4.156, -6.233, 3.206], [-4.156, -2.078, 3.206], [-8.311, -2.078, 3.206], [-8.311, -8.311, 4.554], [-8.311, -4.156, 4.554], [-4.156, -8.311, 4.554], [-4.156, -4.156, 4.554], [-4.156, 0.0, 4.554], [0.0, 0.0, 4.554], [-10.37, -8.351, 5.891], [-2.093, -4.109, 5.902], [-6.28, -8.249, 5.949], [-6.223, -4.246, 5.902], [-10.36, -12.466, 5.918], [-6.242, -12.43, 5.926], [-6.153, -2.144, 7.42], [-10.294, -10.4, 7.535], [-6.234, -10.312, 7.593], [-10.552, -6.266, 7.424], [-2.056, -2.051, 7.6], [-6.518, -6.205, 7.703], [-4.388, -7.034, 9.151], [-4.028, -10.29, 9.113], [-8.128, -2.301, 9.082], [-4.305, -2.5, 9.344], [-8.374, -10.137, 9.327], [-3.226, -4.825, 9.612], [-8.715, -5.631, 9.396], [-7.441, -12.528, 9.584], [-4.824, -12.538, 9.618], [-4.096, -8.716, 10.875], [-10.298, -9.957, 11.486], [-8.17, -3.85, 10.79], [-6.181, -7.542, 11.381], [-4.117, -6.262, 11.398], [-4.024, -3.757, 11.527], [-4.016, -11.196, 11.439], [-4.08, -1.311, 11.447], [-8.124, -8.84, 11.335], [-8.267, -11.296, 11.465], [-8.181, -6.34, 11.469], [-6.132, -2.566, 11.482], [-8.186, -1.406, 11.438], [-1.928, -5.014, 11.543], [-10.3, -7.575, 11.572], [-6.137, -12.551, 11.591], [-6.168, -4.901, 11.608], [-10.332, -12.527, 11.612], [-6.103, -10.144, 11.671], [-1.925, -2.574, 11.693], [-2.688, -8.794, 13.56], [-6.799, -6.306, 13.57], [-4.731, -5.053, 13.58], [-10.978, -11.263, 13.585], [-6.806, -8.775, 13.566], [-2.655, -6.301, 13.548], [-4.734, -10.024, 13.613], [-6.839, -3.792, 13.6], [-8.897, -12.536, 13.562], [-8.879, -7.567, 13.545], [-8.884, -2.576, 13.619], [-2.66, -3.826, 13.646], [-8.894, -10.021, 13.559], [-6.831, -1.326, 13.594], [-6.845, -11.291, 13.645], [-4.715, -12.526, 13.562], [-2.682, -1.316, 13.634], [-8.867, -5.057, 13.593], [-4.746, -2.555, 13.612], [-4.7, -7.536, 13.642], [-3.328, -5.058, 15.694], [-7.483, -2.548, 15.709], [-7.486, -12.53, 15.706], [-3.33, -10.041, 15.685], [-7.488, -7.539, 15.678], [-5.398, -3.807, 15.654], [-3.329, -2.56, 15.685], [-5.402, -1.304, 15.644], [-1.253, -1.303, 15.665], [-11.642, -12.525, 15.654], [-5.416, -11.286, 15.672], [-9.556, -11.281, 15.627], [-7.494, -10.024, 15.67], [-9.562, -8.784, 15.626], [-5.419, -8.787, 15.66], [-3.324, -7.543, 15.654], [-5.414, -6.295, 15.665], [-9.561, -6.297, 15.629], [-7.483, -5.041, 15.658], [-1.248, -3.803, 15.678], [-10.24, -7.541, 17.739], [-6.085, -5.05, 17.753], [-1.929, -2.554, 17.757], [-10.243, -12.528, 17.729], [-6.092, -10.038, 17.753], [-4.005, -6.305, 17.731], [-1.93, -5.052, 17.744], [-4.004, -3.808, 17.743], [-8.164, -3.805, 17.745], [-6.082, -2.563, 17.728], [-8.166, -1.308, 17.735], [-4.008, -1.315, 17.738], [-6.09, -12.534, 17.757], [-8.166, -11.281, 17.729], [-4.012, -11.283, 17.729], [-10.241, -10.033, 17.704], [-4.014, -8.792, 17.719], [-8.166, -8.783, 17.73], [-6.09, -7.542, 17.744], [-8.162, -6.29, 17.718], [-8.83, -10.033, 19.759], [-4.688, -7.553, 19.786], [-8.842, -5.045, 19.799], [-4.682, -2.567, 19.787], [-4.691, -12.526, 19.79], [-10.92, -8.794, 19.784], [-8.839, -7.526, 19.796], [-2.608, -6.292, 19.825], [-6.777, -6.295, 19.826], [-4.685, -5.058, 19.8], [-6.772, -3.805, 19.83], [-2.61, -3.805, 19.838], [-8.844, -2.556, 19.818], [-2.618, -1.308, 19.843], [-6.764, -1.315, 19.793], [-8.839, -12.534, 19.778], [-10.921, -11.275, 19.783], [-6.77, -11.286, 19.834], [-4.689, -10.034, 19.81], [-6.77, -8.777, 19.837]]}}, {"contact_face": "(110)", "contact_strains_percent": [1.9, -4.0], "area_angstrom2": 103.6, "formula": "Al25As52Ge30In26Ni103", "electron_barrier_eV": 0.46, "hole_barrier_eV": 0.9, "interface_energy_J_per_m2": 1.34, "depth_of_the_deepest_atom_whose_bonding_differs_from_the_bulks_angstrom": 4.3, "k_mesh": [4, 2, 1], "largest_force_eV_per_angstrom": 0.056, "relaxation_settled": true, "thickest_mixed_layer_angstrom": 0.2, "contact_atoms": 133, "contact_atoms_over_3.6_angstrom_from_the_semiconductors": 84, "structure_from_the_learned_potential": {"lattice_angstrom": [[8.311, 0.0, 0.0], [0.0, 12.467, 0.0], [-4.204, -3.533, 38.605]], "species": ["Ni", "Ni", "Ni", "Ni", "Ni", "Ni", "Ni", "Ni", "Ni", "Ni", "Ni", "Ni", "Ge", "Ge", "Ge", "Ge", "Ni", "Ni", "Ge", "Ge", "Ni", "Ni", "Ni", "Ni", "Ni", "Ni", "Ni", "Ni", "Ni", "Ni", "Ni", "Ni", "Ni", "Ni", "Ni", "Ni", "As", "As", "As", "As", "As", "As", "Al", "In", "In", "In", "In", "In", "As", "As", "As", "As", "As", "As", "In", "In", "Al", "Al", "Al", "Al", "Al", "Al", "As", "As", "As", "As", "As", "As", "In", "In", "In", "In", "In", "In", "As", "As", "As", "As", "As", "As", "Al", "Al", "Al", "Al", "Al", "Al", "As", "As", "As", "As", "As", "As", "In", "In", "In", "In", "In", "In", "As", "As", "As", "As", "As", "As", "Al", "Al", "Al", "Al", "Al", "Al", "As", "As", "As", "As", "As", "As", "In", "In", "In", "In", "In", "In", "As", "As", "As", "As", "As", "Al", "Al", "As", "As", "In", "As", "Al", "Al", "Ni", "Al", "As", "Al", "As", "Ni", "Ni", "Ni", "Ni", "Ni", "Ni", "Ni", "Ni", "Ni", "Ni", "Ni", "Ni", "Ge", "Ni", "Ni", "Ge", "Ge", "Ni", "Ge", "Ge", "Ni", "Ge", "Ni", "Ni", "Ni", "Ni", "Ni", "Ni", "Ni", "Ni", "Ni", "Ni", "Ni", "Ni", "Ni", "Ni", "Ni", "Ni", "Ni", "Ni", "Ni", "Ni", "Ge", "Ge", "Ge", "Ge", "Ge", "Ge", "Ni", "Ni", "Ni", "Ni", "Ni", "Ni", "Ni", "Ni", "Ni", "Ni", "Ni", "Ni", "Ni", "Ni", "Ni", "Ni", "Ni", "Ni", "Ge", "Ge", "Ge", "Ge", "Ge", "Ge", "Ni", "Ni", "Ni", "Ni", "Ni", "Ni", "Ni", "Ni", "Ni", "Ni", "Ni", "Ni", "Ni", "Ni", "Ni", "Ni", "Ni", "Ni", "Ge", "Ge", "Ge", "Ge", "Ge", "Ge"], "cartesian_positions_angstrom": [[8.431, 2.267, -15.826], [4.294, 2.264, -15.832], [2.969, 12.638, -15.806], [1.47, 4.349, -15.788], [5.673, 4.335, -15.796], [7.09, 12.636, -15.79], [2.832, 6.479, -15.706], [4.272, 8.523, -15.687], [1.554, 10.563, -15.765], [5.71, 10.589, -15.778], [8.486, 8.457, -15.697], [7.011, 6.416, -15.705], [3.548, 4.374, -14.627], [0.881, 12.624, -14.634], [6.364, 8.499, -14.526], [6.384, 2.23, -14.559], [4.907, 6.409, -14.451], [2.196, 2.252, -14.599], [3.607, 10.606, -14.511], [0.741, 6.387, -14.501], [7.845, 10.519, -14.459], [5.043, 12.688, -14.482], [7.735, 4.304, -14.456], [2.229, 8.617, -14.344], [8.485, 2.207, -13.284], [4.218, 2.291, -13.341], [1.573, 4.294, -13.236], [2.915, 12.664, -13.269], [1.581, 10.608, -12.935], [7.189, 12.569, -13.217], [4.39, 8.395, -12.934], [8.369, 8.404, -13.047], [5.709, 10.547, -13.319], [2.697, 6.532, -13.125], [5.589, 4.268, -13.293], [7.013, 6.262, -13.042], [5.212, 0.625, -12.091], [7.53, 3.953, -12.032], [2.178, 8.523, -11.883], [1.062, 0.459, -11.906], [3.373, 3.866, -11.844], [6.363, 8.057, -11.61], [4.723, 6.09, -12.038], [7.645, 10.595, -11.554], [0.877, 6.062, -11.304], [4.028, 10.736, -11.442], [6.32, 2.236, -10.188], [2.187, 2.137, -10.074], [3.748, 6.219, -8.736], [4.467, 10.354, -8.7], [7.921, 10.41, -8.742], [8.364, 2.104, -8.539], [4.267, 2.085, -8.5], [0.301, 6.235, -8.641], [6.186, 6.496, -9.409], [2.013, 9.781, -9.402], [0.019, -0.024, -7.276], [8.347, 4.165, -7.207], [8.262, 8.353, -7.287], [4.209, -0.052, -7.257], [4.147, 4.233, -7.255], [4.125, 8.237, -7.303], [6.272, -0.014, -5.898], [6.241, 4.187, -5.919], [6.201, 8.286, -5.929], [2.105, -0.02, -5.938], [2.099, 4.158, -5.878], [2.045, 8.343, -5.938], [6.233, 10.389, -4.298], [6.233, 2.078, -4.298], [6.233, 6.233, -4.298], [2.078, 10.389, -4.298], [2.078, 2.078, -4.298], [2.078, 6.233, -4.298], [0.0, 10.389, -2.695], [0.0, 2.078, -2.695], [0.0, 6.233, -2.695], [4.156, 10.389, -2.695], [4.156, 2.078, -2.695], [4.156, 6.233, -2.695], [0.0, 0.0, -1.348], [8.311, 4.156, -1.348], [8.311, 8.311, -1.348], [4.156, 0.0, -1.348], [4.156, 4.156, -1.348], [4.156, 8.311, -1.348], [6.233, 0.0, 0.0], [6.233, 4.156, 0.0], [6.233, 8.311, 0.0], [2.078, 0.0, 0.0], [2.078, 4.156, 0.0], [2.078, 8.311, 0.0], [6.233, 10.389, 1.603], [6.233, 2.078, 1.603], [6.233, 6.233, 1.603], [2.078, 10.389, 1.603], [2.078, 2.078, 1.603], [2.078, 6.233, 1.603], [0.0, 10.389, 3.206], [0.0, 2.078, 3.206], [0.0, 6.233, 3.206], [4.156, 10.389, 3.206], [4.156, 2.078, 3.206], [4.156, 6.233, 3.206], [0.0, 0.0, 4.554], [8.311, 4.156, 4.554], [8.311, 8.311, 4.554], [4.156, 0.0, 4.554], [4.156, 4.156, 4.554], [4.156, 8.311, 4.554], [6.248, -0.118, 5.954], [6.224, 4.134, 5.948], [6.241, 8.241, 5.97], [2.091, -0.04, 5.886], [2.046, 4.266, 5.908], [2.087, 8.388, 5.85], [2.001, 2.1, 7.33], [6.107, 2.004, 7.454], [1.959, 6.405, 7.505], [2.59, 10.384, 7.511], [6.148, 6.149, 7.637], [5.463, 10.282, 7.455], [3.962, 6.075, 9.121], [8.198, 6.796, 9.21], [8.35, 2.055, 9.153], [3.923, 2.051, 9.186], [0.858, 10.435, 9.43], [0.399, 0.065, 10.604], [3.397, 4.134, 10.612], [3.817, 9.865, 10.677], [6.364, 8.201, 10.674], [6.116, 2.11, 10.709], [1.12, 5.548, 10.856], [0.754, 9.003, 11.45], [3.641, 7.066, 11.394], [2.127, 11.166, 11.416], [3.426, 0.789, 11.434], [6.356, 11.339, 11.492], [0.796, 2.947, 11.51], [6.237, 4.892, 11.588], [4.277, 11.178, 12.607], [5.773, 6.978, 12.585], [2.918, 9.027, 12.642], [6.98, 9.208, 12.622], [1.525, 6.985, 12.644], [1.39, 0.878, 12.67], [2.888, 2.865, 12.692], [8.3, 4.974, 12.737], [8.345, 11.262, 12.738], [4.22, 4.969, 12.747], [5.577, 0.78, 12.753], [7.0, 2.916, 12.87], [2.167, 11.19, 13.911], [0.795, 9.106, 13.913], [3.615, 7.04, 13.934], [2.154, 4.937, 13.982], [7.752, 7.075, 13.97], [3.507, 0.798, 13.962], [4.946, 9.089, 13.971], [7.686, 0.824, 14.003], [0.797, 2.893, 14.007], [4.902, 2.876, 14.019], [6.295, 11.195, 14.003], [6.285, 4.965, 14.065], [1.513, 7.023, 15.21], [2.858, 9.116, 15.209], [4.214, 11.193, 15.212], [7.032, 9.108, 15.208], [5.656, 7.049, 15.225], [1.455, 0.792, 15.243], [8.403, 11.179, 15.244], [8.4, 4.968, 15.264], [2.85, 2.877, 15.27], [5.596, 0.818, 15.26], [4.215, 4.98, 15.286], [7.015, 2.885, 15.318], [2.16, 11.188, 16.488], [2.154, 4.955, 16.525], [7.69, 0.794, 16.506], [4.944, 9.119, 16.473], [7.732, 7.045, 16.486], [4.921, 2.891, 16.528], [0.793, 9.111, 16.493], [0.773, 2.881, 16.544], [6.314, 11.193, 16.501], [3.568, 7.042, 16.507], [6.318, 4.965, 16.55], [3.53, 0.801, 16.517], [1.487, 7.035, 17.763], [1.456, 0.806, 17.773], [7.021, 9.113, 17.749], [4.237, 4.96, 17.802], [6.995, 2.882, 17.811], [4.238, 11.194, 17.749], [2.872, 9.111, 17.751], [2.846, 2.886, 17.8], [8.398, 11.19, 17.76], [5.648, 7.036, 17.762], [8.392, 4.968, 17.798], [5.613, 0.808, 17.775], [0.795, 9.111, 19.018], [0.761, 2.885, 19.061], [6.316, 11.191, 19.014], [3.568, 7.038, 19.033], [6.318, 4.965, 19.068], [3.533, 0.806, 19.037], [7.722, 7.036, 19.035], [7.692, 0.807, 19.033], [4.948, 9.111, 19.013], [2.163, 4.961, 19.056], [4.918, 2.888, 19.061], [2.164, 11.189, 19.013], [8.403, 4.956, 20.338], [8.395, 11.199, 20.27], [5.643, 7.037, 20.3], [2.83, 2.89, 20.329], [5.612, 0.811, 20.292], [2.876, 9.105, 20.284], [1.494, 7.024, 20.298], [1.454, 0.808, 20.297], [7.033, 9.108, 20.274], [4.235, 4.968, 20.34], [6.989, 2.9, 20.34], [4.24, 11.188, 20.269], [7.73, 7.03, 21.567], [7.682, 0.825, 21.554], [4.964, 9.113, 21.533], [2.165, 4.956, 21.616], [4.894, 2.88, 21.589], [2.162, 11.183, 21.534], [6.321, 4.968, 21.596], [6.319, 11.195, 21.526], [3.575, 7.024, 21.581], [0.747, 2.894, 21.593], [3.528, 0.805, 21.55], [0.808, 9.111, 21.535]]}, "structure_relaxed_in_r2scan": {"lattice_angstrom": [[8.311, 0.0, 0.0], [0.0, 12.467, 0.0], [-4.212, -3.537, 38.619]], "species": ["Ni", "Ni", "Ni", "Ni", "Ni", "Ni", "Ni", "Ni", "Ni", "Ni", "Ni", "Ni", "Ge", "Ge", "Ge", "Ge", "Ni", "Ni", "Ge", "Ge", "Ni", "Ni", "Ni", "Ni", "Ni", "Ni", "Ni", "Ni", "Ni", "Ni", "Ni", "Ni", "Ni", "Ni", "Ni", "Ni", "As", "As", "As", "As", "As", "As", "Al", "In", "In", "In", "In", "In", "As", "As", "As", "As", "As", "As", "In", "In", "Al", "Al", "Al", "Al", "Al", "Al", "As", "As", "As", "As", "As", "As", "In", "In", "In", "In", "In", "In", "As", "As", "As", "As", "As", "As", "Al", "Al", "Al", "Al", "Al", "Al", "As", "As", "As", "As", "As", "As", "In", "In", "In", "In", "In", "In", "As", "As", "As", "As", "As", "As", "Al", "Al", "Al", "Al", "Al", "Al", "As", "As", "As", "As", "As", "As", "In", "In", "In", "In", "In", "In", "As", "As", "As", "As", "As", "Al", "Al", "As", "As", "In", "As", "Al", "Al", "Ni", "Al", "As", "Al", "As", "Ni", "Ni", "Ni", "Ni", "Ni", "Ni", "Ni", "Ni", "Ni", "Ni", "Ni", "Ni", "Ge", "Ni", "Ni", "Ge", "Ge", "Ni", "Ge", "Ge", "Ni", "Ge", "Ni", "Ni", "Ni", "Ni", "Ni", "Ni", "Ni", "Ni", "Ni", "Ni", "Ni", "Ni", "Ni", "Ni", "Ni", "Ni", "Ni", "Ni", "Ni", "Ni", "Ge", "Ge", "Ge", "Ge", "Ge", "Ge", "Ni", "Ni", "Ni", "Ni", "Ni", "Ni", "Ni", "Ni", "Ni", "Ni", "Ni", "Ni", "Ni", "Ni", "Ni", "Ni", "Ni", "Ni", "Ge", "Ge", "Ge", "Ge", "Ge", "Ge", "Ni", "Ni", "Ni", "Ni", "Ni", "Ni", "Ni", "Ni", "Ni", "Ni", "Ni", "Ni", "Ni", "Ni", "Ni", "Ni", "Ni", "Ni", "Ge", "Ge", "Ge", "Ge", "Ge", "Ge"], "cartesian_positions_angstrom": [[8.416, 2.285, -15.847], [4.321, 2.262, -15.846], [2.974, 12.638, -15.821], [1.48, 4.363, -15.796], [5.693, 4.333, -15.811], [7.083, 12.646, -15.796], [2.845, 6.485, -15.711], [4.281, 8.532, -15.68], [1.564, 10.565, -15.77], [5.709, 10.597, -15.782], [8.494, 8.458, -15.689], [7.034, 6.413, -15.712], [3.555, 4.37, -14.629], [0.879, 12.63, -14.642], [6.374, 8.498, -14.52], [6.39, 2.224, -14.56], [4.927, 6.407, -14.47], [2.201, 2.258, -14.643], [3.61, 10.621, -14.515], [0.763, 6.386, -14.513], [7.86, 10.529, -14.465], [5.025, 12.697, -14.479], [7.764, 4.301, -14.46], [2.232, 8.616, -14.348], [8.511, 2.199, -13.3], [4.192, 2.293, -13.338], [1.6, 4.246, -13.219], [2.892, 12.693, -13.287], [1.604, 10.607, -12.89], [7.176, 12.587, -13.231], [4.385, 8.403, -12.961], [8.374, 8.406, -13.044], [5.718, 10.554, -13.333], [2.708, 6.522, -13.121], [5.61, 4.25, -13.324], [7.036, 6.269, -13.052], [5.226, 0.655, -12.064], [7.539, 3.942, -12.04], [2.199, 8.521, -11.875], [1.039, 0.428, -11.89], [3.418, 3.895, -11.803], [6.36, 8.055, -11.616], [4.749, 6.086, -12.077], [7.638, 10.601, -11.553], [0.879, 6.051, -11.316], [4.027, 10.765, -11.456], [6.302, 2.285, -10.186], [2.188, 2.119, -10.112], [3.726, 6.206, -8.683], [4.431, 10.363, -8.7], [7.894, 10.413, -8.712], [8.367, 2.107, -8.552], [4.248, 2.086, -8.492], [0.276, 6.229, -8.647], [6.154, 6.347, -9.509], [1.978, 9.711, -9.436], [0.016, -0.022, -7.282], [8.345, 4.164, -7.216], [8.248, 8.342, -7.288], [4.192, -0.052, -7.26], [4.13, 4.227, -7.238], [4.133, 8.236, -7.303], [6.263, -0.007, -5.894], [6.236, 4.175, -5.908], [6.195, 8.296, -5.906], [2.096, -0.017, -5.92], [2.085, 4.154, -5.857], [2.041, 8.336, -5.924], [6.233, 10.389, -4.298], [6.233, 2.078, -4.298], [6.233, 6.233, -4.298], [2.078, 10.389, -4.298], [2.078, 2.078, -4.298], [2.078, 6.233, -4.298], [0.0, 10.389, -2.695], [0.0, 2.078, -2.695], [0.0, 6.233, -2.695], [4.156, 10.389, -2.695], [4.156, 2.078, -2.695], [4.156, 6.233, -2.695], [0.0, 0.0, -1.348], [8.311, 4.156, -1.348], [8.311, 8.311, -1.348], [4.156, 0.0, -1.348], [4.156, 4.156, -1.348], [4.156, 8.311, -1.348], [6.233, 0.0, 0.0], [6.233, 4.156, 0.0], [6.233, 8.311, 0.0], [2.078, 0.0, 0.0], [2.078, 4.156, 0.0], [2.078, 8.311, 0.0], [6.233, 10.389, 1.603], [6.233, 2.078, 1.603], [6.233, 6.233, 1.603], [2.078, 10.389, 1.603], [2.078, 2.078, 1.603], [2.078, 6.233, 1.603], [0.0, 10.389, 3.206], [0.0, 2.078, 3.206], [0.0, 6.233, 3.206], [4.156, 10.389, 3.206], [4.156, 2.078, 3.206], [4.156, 6.233, 3.206], [0.0, 0.0, 4.554], [8.311, 4.156, 4.554], [8.311, 8.311, 4.554], [4.156, 0.0, 4.554], [4.156, 4.156, 4.554], [4.156, 8.311, 4.554], [6.25, -0.114, 5.931], [6.226, 4.148, 5.933], [6.245, 8.235, 5.959], [2.084, -0.047, 5.881], [2.044, 4.272, 5.911], [2.086, 8.402, 5.844], [1.996, 2.098, 7.331], [6.119, 2.005, 7.442], [1.949, 6.422, 7.507], [2.628, 10.388, 7.528], [6.126, 6.152, 7.648], [5.479, 10.28, 7.47], [3.946, 6.099, 9.118], [8.19, 6.799, 9.21], [8.337, 2.043, 9.156], [3.942, 2.035, 9.173], [0.884, 10.416, 9.43], [0.387, 0.045, 10.611], [3.412, 4.141, 10.611], [3.822, 9.849, 10.698], [6.348, 8.204, 10.681], [6.119, 2.121, 10.721], [1.131, 5.537, 10.876], [0.756, 9.002, 11.464], [3.65, 7.106, 11.389], [2.146, 11.172, 11.414], [3.425, 0.787, 11.429], [6.398, 11.394, 11.505], [0.806, 2.942, 11.523], [6.214, 4.868, 11.617], [4.294, 11.177, 12.59], [5.769, 6.977, 12.583], [2.899, 9.043, 12.67], [6.968, 9.237, 12.604], [1.526, 6.992, 12.643], [1.384, 0.886, 12.657], [2.907, 2.854, 12.678], [8.289, 4.975, 12.748], [8.39, 11.235, 12.765], [4.182, 5.012, 12.735], [5.537, 0.821, 12.764], [7.04, 2.897, 12.882], [2.18, 11.187, 13.918], [0.786, 9.09, 13.93], [3.623, 7.051, 13.933], [2.145, 4.925, 13.981], [7.752, 7.078, 13.966], [3.49, 0.781, 13.973], [4.942, 9.099, 13.967], [7.686, 0.81, 13.996], [0.815, 2.897, 14.016], [4.907, 2.89, 14.012], [6.302, 11.218, 13.991], [6.271, 4.953, 14.068], [1.522, 7.011, 15.21], [2.862, 9.114, 15.22], [4.228, 11.188, 15.206], [7.011, 9.111, 15.196], [5.662, 7.043, 15.221], [1.436, 0.796, 15.243], [8.402, 11.17, 15.244], [8.398, 4.965, 15.26], [2.871, 2.862, 15.272], [5.604, 0.826, 15.262], [4.205, 4.98, 15.28], [7.012, 2.88, 15.324], [2.16, 11.195, 16.485], [2.154, 4.946, 16.532], [7.688, 0.796, 16.521], [4.942, 9.116, 16.487], [7.736, 7.042, 16.486], [4.924, 2.894, 16.542], [0.787, 9.109, 16.479], [0.776, 2.879, 16.534], [6.314, 11.197, 16.49], [3.57, 7.04, 16.501], [6.312, 4.964, 16.543], [3.533, 0.797, 16.506], [1.489, 7.032, 17.762], [1.462, 0.806, 17.772], [7.025, 9.11, 17.742], [4.238, 4.962, 17.812], [7.002, 2.882, 17.822], [4.236, 11.196, 17.745], [2.862, 9.113, 17.75], [2.845, 2.884, 17.803], [8.4, 11.186, 17.759], [5.648, 7.034, 17.761], [8.389, 4.966, 17.799], [5.607, 0.811, 17.781], [0.792, 9.106, 19.022], [0.764, 2.888, 19.064], [6.316, 11.19, 19.003], [3.567, 7.037, 19.033], [6.32, 4.965, 19.078], [3.534, 0.809, 19.046], [7.72, 7.036, 19.037], [7.692, 0.805, 19.029], [4.945, 9.112, 19.008], [2.162, 4.961, 19.057], [4.921, 2.888, 19.064], [2.163, 11.189, 19.013], [8.407, 4.953, 20.353], [8.387, 11.202, 20.269], [5.637, 7.044, 20.307], [2.83, 2.896, 20.338], [5.619, 0.808, 20.298], [2.875, 9.1, 20.285], [1.497, 7.02, 20.304], [1.45, 0.812, 20.296], [7.027, 9.112, 20.273], [4.236, 4.97, 20.356], [6.996, 2.893, 20.355], [4.247, 11.184, 20.263], [7.728, 7.027, 21.561], [7.688, 0.82, 21.565], [4.954, 9.12, 21.541], [2.167, 4.956, 21.63], [4.899, 2.884, 21.588], [2.16, 11.185, 21.51], [6.321, 4.969, 21.603], [6.318, 11.193, 21.526], [3.572, 7.025, 21.594], [0.751, 2.891, 21.602], [3.529, 0.804, 21.548], [0.804, 9.114, 21.539]]}}, {"contact_face": "(110)", "contact_strains_percent": [3.5, -5.5], "area_angstrom2": 86.3, "formula": "Al19As41Ge25In20Ni87", "electron_barrier_eV": 0.53, "hole_barrier_eV": 0.83, "interface_energy_J_per_m2": 1.2, "depth_of_the_deepest_atom_whose_bonding_differs_from_the_bulks_angstrom": 4.2, "k_mesh": [6, 2, 1], "largest_force_eV_per_angstrom": 0.07, "relaxation_settled": true, "thickest_mixed_layer_angstrom": 0.2, "contact_atoms": 112, "contact_atoms_over_3.6_angstrom_from_the_semiconductors": 70, "structure_from_the_learned_potential": {"lattice_angstrom": [[4.156, 4.156, 0.0], [-12.467, 8.311, 0.0], [-1.539, -0.458, 37.097]], "species": ["Ni", "Ni", "Ni", "Ni", "Ni", "Ni", "Ni", "Ni", "Ni", "Ni", "Ge", "Ge", "Ni", "Ge", "Ge", "Ni", "Ni", "Ni", "Ge", "Ni", "Ni", "Ni", "Ni", "Ni", "Ni", "Ni", "Ni", "Ni", "Ni", "Ni", "As", "As", "As", "As", "As", "As", "Ni", "In", "In", "In", "In", "In", "As", "As", "As", "As", "As", "Al", "Al", "Al", "Al", "Al", "As", "As", "As", "As", "As", "In", "In", "In", "In", "In", "As", "As", "As", "As", "As", "Al", "Al", "Al", "Al", "Al", "As", "As", "As", "As", "As", "In", "In", "In", "In", "In", "As", "As", "As", "As", "As", "Al", "Al", "Al", "Al", "Al", "As", "As", "As", "As", "As", "In", "In", "In", "In", "In", "As", "As", "As", "Al", "As", "Ni", "As", "Al", "Al", "Al", "Ni", "Ni", "Ni", "Ni", "Ni", "Ni", "Ni", "Ni", "Ni", "Ni", "Ni", "Ni", "Ni", "Ge", "Ge", "Ge", "Ge", "Ni", "Ge", "Ni", "Ni", "Ni", "Ni", "Ni", "Ni", "Ni", "Ni", "Ni", "Ni", "Ni", "Ni", "Ni", "Ni", "Ni", "Ni", "Ge", "Ge", "Ge", "Ge", "Ge", "Ni", "Ni", "Ni", "Ni", "Ni", "Ni", "Ni", "Ni", "Ni", "Ni", "Ni", "Ni", "Ni", "Ni", "Ni", "Ge", "Ge", "Ge", "Ge", "Ge", "Ni", "Ni", "Ni", "Ni", "Ni", "Ni", "Ni", "Ni", "Ni", "Ni", "Ni", "Ni", "Ni", "Ni", "Ni", "Ge", "Ge", "Ge", "Ge", "Ge"], "cartesian_positions_angstrom": [[-3.808, 7.983, -15.759], [-0.96, 4.679, -15.777], [-7.555, 6.368, -15.732], [-7.117, 8.854, -15.688], [-6.705, 11.335, -15.687], [2.432, 3.819, -15.712], [-4.185, 5.501, -15.695], [-1.344, 2.155, -15.715], [-10.481, 9.662, -15.687], [-0.57, 7.163, -15.687], [-6.114, 4.712, -14.597], [-2.818, 3.799, -14.598], [-5.656, 7.18, -14.45], [-8.579, 10.489, -14.445], [-5.232, 9.689, -14.449], [0.91, 5.419, -14.504], [0.112, 0.556, -14.391], [-8.976, 8.024, -14.415], [0.496, 2.971, -14.475], [-2.361, 6.315, -14.32], [-3.731, 8.04, -13.232], [-1.007, 4.586, -13.26], [2.402, 3.768, -13.144], [-6.755, 11.341, -13.096], [-7.537, 6.411, -13.136], [-7.026, 8.873, -13.03], [-4.44, 5.451, -13.047], [-10.342, 9.606, -13.052], [-1.625, 2.165, -13.013], [-0.214, 7.054, -12.972], [0.091, 0.47, -12.026], [-8.95, 8.01, -12.007], [0.812, 5.102, -11.954], [-5.546, 7.39, -12.023], [-2.728, 4.351, -11.79], [-1.963, 8.189, -11.8], [0.418, 2.815, -12.02], [-6.342, 10.111, -10.739], [-10.044, 10.58, -10.575], [-2.061, 6.252, -9.958], [-1.98, 2.383, -10.047], [-6.256, 5.954, -9.891], [0.25, 2.15, -8.716], [-8.182, 10.402, -8.769], [-8.551, 6.157, -8.728], [0.072, 6.266, -8.451], [-4.152, 6.222, -8.39], [-8.384, 8.303, -7.391], [-4.147, 4.147, -7.088], [-4.252, 8.369, -7.196], [0.058, 0.032, -7.366], [0.09, 4.122, -7.221], [-10.388, 8.316, -5.948], [-6.292, 4.167, -5.878], [-6.348, 8.308, -5.927], [2.173, 4.153, -5.925], [-2.009, 4.145, -5.876], [-6.233, 10.389, -4.298], [-2.078, 6.233, -4.298], [-6.233, 6.233, -4.298], [-10.389, 10.389, -4.298], [-2.078, 2.078, -4.298], [-8.311, 6.233, -2.695], [0.0, 6.233, -2.695], [-4.156, 6.233, -2.695], [-8.311, 10.389, -2.695], [0.0, 2.078, -2.695], [-8.311, 8.311, -1.348], [-4.156, 4.156, -1.348], [-4.156, 8.311, -1.348], [0.0, 0.0, -1.348], [0.0, 4.156, -1.348], [-10.389, 8.311, 0.0], [-6.233, 4.156, 0.0], [-6.233, 8.311, 0.0], [2.078, 4.156, 0.0], [-2.078, 4.156, 0.0], [-6.233, 10.389, 1.603], [-2.078, 6.233, 1.603], [-6.233, 6.233, 1.603], [-10.389, 10.389, 1.603], [-2.078, 2.078, 1.603], [-8.311, 6.233, 3.206], [0.0, 6.233, 3.206], [-4.156, 6.233, 3.206], [-8.311, 10.389, 3.206], [0.0, 2.078, 3.206], [-8.311, 8.311, 4.554], [-4.156, 4.156, 4.554], [-4.156, 8.311, 4.554], [0.0, 0.0, 4.554], [0.0, 4.156, 4.554], [-10.386, 8.265, 5.871], [-6.24, 4.146, 5.913], [-6.241, 8.207, 5.845], [2.069, 4.267, 5.983], [-2.064, 4.148, 5.967], [-10.314, 10.379, 7.376], [-6.119, 10.282, 7.417], [-6.215, 6.161, 7.599], [-1.85, 6.257, 7.583], [-2.439, 2.186, 7.772], [0.032, 1.968, 9.202], [-8.095, 9.543, 9.215], [-4.472, 9.139, 9.242], [-4.378, 3.246, 9.696], [-3.89, 5.905, 9.672], [-10.211, 9.997, 9.872], [-0.774, 4.838, 10.058], [-7.117, 6.961, 10.047], [2.731, 4.09, 10.078], [-10.526, 7.461, 10.092], [-4.977, 7.513, 10.985], [0.681, 3.322, 11.077], [1.189, 5.841, 11.068], [-5.581, 5.021, 11.131], [-2.743, 4.302, 11.137], [-2.107, 6.722, 11.156], [-8.626, 8.393, 11.226], [-8.268, 10.827, 11.238], [0.438, 0.816, 11.241], [-4.871, 10.077, 11.278], [-7.064, 6.769, 12.414], [-0.668, 4.971, 12.435], [2.647, 4.197, 12.462], [-1.112, 2.49, 12.477], [-10.174, 10.024, 12.486], [-6.734, 9.209, 12.493], [-3.372, 8.433, 12.478], [-10.537, 7.525, 12.528], [-4.376, 3.33, 12.532], [-3.898, 5.936, 12.584], [0.807, 3.338, 13.713], [-5.296, 7.609, 13.738], [1.195, 5.838, 13.737], [0.408, 0.862, 13.747], [-8.646, 8.386, 13.744], [-8.292, 10.866, 13.75], [-4.836, 10.067, 13.753], [-2.487, 4.181, 13.748], [-2.016, 6.685, 13.789], [-5.753, 5.075, 13.775], [-10.16, 10.016, 15.008], [-6.776, 9.238, 14.993], [-1.046, 2.511, 14.997], [-4.33, 3.381, 15.043], [-3.453, 8.377, 15.028], [-10.543, 7.545, 15.036], [-7.181, 6.744, 15.034], [2.703, 4.184, 15.028], [-0.612, 5.004, 15.043], [-3.894, 5.884, 15.054], [-4.92, 10.048, 16.288], [-5.765, 5.055, 16.304], [-8.276, 10.86, 16.287], [0.838, 3.361, 16.281], [-2.459, 4.194, 16.3], [-8.659, 8.384, 16.282], [-5.338, 7.562, 16.29], [0.438, 0.882, 16.289], [1.266, 5.853, 16.294], [-2.032, 6.7, 16.313], [-10.549, 7.548, 17.555], [-7.215, 6.726, 17.562], [2.732, 4.194, 17.56], [-0.591, 5.026, 17.575], [-3.906, 5.875, 17.564], [-6.803, 9.218, 17.559], [-3.478, 8.382, 17.557], [-10.141, 10.024, 17.56], [-1.008, 2.526, 17.565], [-4.328, 3.367, 17.564], [-5.347, 7.556, 18.822], [-2.056, 6.698, 18.834], [-8.677, 8.383, 18.837], [0.459, 0.883, 18.842], [1.288, 5.852, 18.835], [-4.941, 10.051, 18.826], [-5.768, 5.051, 18.832], [-8.265, 10.865, 18.843], [0.869, 3.36, 18.837], [-2.468, 4.192, 18.822], [-6.803, 9.213, 20.113], [-3.476, 8.399, 20.08], [-10.128, 10.024, 20.135], [-1.003, 2.539, 20.114], [-4.353, 3.339, 20.074], [-7.223, 6.727, 20.088], [-3.912, 5.87, 20.086], [-10.545, 7.556, 20.103], [2.749, 4.197, 20.101], [-0.59, 5.015, 20.089]]}, "structure_relaxed_in_r2scan": {"lattice_angstrom": [[4.156, 4.156, 0.0], [-12.467, 8.311, 0.0], [-1.545, -0.462, 37.109]], "species": ["Ni", "Ni", "Ni", "Ni", "Ni", "Ni", "Ni", "Ni", "Ni", "Ni", "Ge", "Ge", "Ni", "Ge", "Ge", "Ni", "Ni", "Ni", "Ge", "Ni", "Ni", "Ni", "Ni", "Ni", "Ni", "Ni", "Ni", "Ni", "Ni", "Ni", "As", "As", "As", "As", "As", "As", "Ni", "In", "In", "In", "In", "In", "As", "As", "As", "As", "As", "Al", "Al", "Al", "Al", "Al", "As", "As", "As", "As", "As", "In", "In", "In", "In", "In", "As", "As", "As", "As", "As", "Al", "Al", "Al", "Al", "Al", "As", "As", "As", "As", "As", "In", "In", "In", "In", "In", "As", "As", "As", "As", "As", "Al", "Al", "Al", "Al", "Al", "As", "As", "As", "As", "As", "In", "In", "In", "In", "In", "As", "As", "As", "Al", "As", "Ni", "As", "Al", "Al", "Al", "Ni", "Ni", "Ni", "Ni", "Ni", "Ni", "Ni", "Ni", "Ni", "Ni", "Ni", "Ni", "Ni", "Ge", "Ge", "Ge", "Ge", "Ni", "Ge", "Ni", "Ni", "Ni", "Ni", "Ni", "Ni", "Ni", "Ni", "Ni", "Ni", "Ni", "Ni", "Ni", "Ni", "Ni", "Ni", "Ge", "Ge", "Ge", "Ge", "Ge", "Ni", "Ni", "Ni", "Ni", "Ni", "Ni", "Ni", "Ni", "Ni", "Ni", "Ni", "Ni", "Ni", "Ni", "Ni", "Ge", "Ge", "Ge", "Ge", "Ge", "Ni", "Ni", "Ni", "Ni", "Ni", "Ni", "Ni", "Ni", "Ni", "Ni", "Ni", "Ni", "Ni", "Ni", "Ni", "Ge", "Ge", "Ge", "Ge", "Ge"], "cartesian_positions_angstrom": [[-3.794, 7.994, -15.8], [-0.92, 4.673, -15.836], [-7.545, 6.36, -15.744], [-7.117, 8.875, -15.686], [-6.738, 11.358, -15.68], [2.463, 3.839, -15.71], [-4.192, 5.498, -15.73], [-1.33, 2.175, -15.765], [-10.48, 9.678, -15.672], [-0.546, 7.163, -15.736], [-6.098, 4.69, -14.624], [-2.812, 3.786, -14.638], [-5.642, 7.208, -14.509], [-8.598, 10.49, -14.435], [-5.202, 9.691, -14.418], [0.935, 5.472, -14.502], [0.091, 0.642, -14.35], [-8.962, 7.972, -14.44], [0.506, 3.016, -14.543], [-2.35, 6.309, -14.39], [-3.72, 7.99, -13.285], [-1.015, 4.583, -13.374], [2.364, 3.8, -13.154], [-6.799, 11.354, -13.121], [-7.401, 6.346, -13.097], [-7.052, 8.875, -13.081], [-4.477, 5.492, -13.069], [-10.278, 9.559, -13.011], [-1.824, 2.236, -12.735], [-0.274, 7.089, -12.993], [0.042, 0.467, -12.014], [-8.917, 7.886, -12.057], [0.653, 5.055, -11.895], [-5.519, 7.454, -12.019], [-2.743, 4.322, -11.855], [-1.996, 8.302, -11.809], [0.404, 2.761, -12.163], [-6.438, 10.129, -10.763], [-10.171, 10.571, -10.546], [-2.004, 6.247, -10.044], [-1.931, 2.365, -10.039], [-6.249, 6.036, -9.879], [0.245, 2.131, -8.627], [-8.244, 10.383, -8.769], [-8.573, 6.162, -8.738], [0.089, 6.263, -8.456], [-4.096, 6.219, -8.423], [-8.381, 8.277, -7.38], [-4.14, 4.154, -7.105], [-4.232, 8.363, -7.216], [0.059, 0.0, -7.338], [0.086, 4.134, -7.198], [-10.383, 8.308, -5.927], [-6.283, 4.169, -5.878], [-6.332, 8.306, -5.925], [2.172, 4.156, -5.904], [-2.013, 4.149, -5.867], [-6.233, 10.389, -4.298], [-2.078, 6.233, -4.298], [-6.233, 6.233, -4.298], [-10.389, 10.389, -4.298], [-2.078, 2.078, -4.298], [-8.311, 6.233, -2.695], [0.0, 6.233, -2.695], [-4.156, 6.233, -2.695], [-8.311, 10.389, -2.695], [0.0, 2.078, -2.695], [-8.311, 8.311, -1.348], [-4.156, 4.156, -1.348], [-4.156, 8.311, -1.348], [0.0, 0.0, -1.348], [0.0, 4.156, -1.348], [-10.389, 8.311, 0.0], [-6.233, 4.156, 0.0], [-6.233, 8.311, 0.0], [2.078, 4.156, 0.0], [-2.078, 4.156, 0.0], [-6.233, 10.389, 1.603], [-2.078, 6.233, 1.603], [-6.233, 6.233, 1.603], [-10.389, 10.389, 1.603], [-2.078, 2.078, 1.603], [-8.311, 6.233, 3.206], [0.0, 6.233, 3.206], [-4.156, 6.233, 3.206], [-8.311, 10.389, 3.206], [0.0, 2.078, 3.206], [-8.311, 8.311, 4.554], [-4.156, 4.156, 4.554], [-4.156, 8.311, 4.554], [0.0, 0.0, 4.554], [0.0, 4.156, 4.554], [-10.384, 8.253, 5.878], [-6.239, 4.157, 5.901], [-6.24, 8.217, 5.84], [2.073, 4.285, 5.995], [-2.074, 4.141, 5.972], [-10.311, 10.378, 7.38], [-6.085, 10.264, 7.433], [-6.169, 6.171, 7.597], [-1.843, 6.261, 7.582], [-2.5, 2.195, 7.82], [0.039, 1.933, 9.205], [-8.066, 9.528, 9.228], [-4.409, 9.142, 9.224], [-4.412, 3.266, 9.7], [-3.937, 5.902, 9.582], [-10.182, 9.979, 9.868], [-0.811, 4.81, 10.015], [-7.118, 6.98, 10.038], [2.745, 4.06, 10.052], [-10.506, 7.46, 10.077], [-4.96, 7.514, 10.947], [0.695, 3.309, 11.048], [1.198, 5.834, 11.002], [-5.562, 5.032, 11.152], [-2.79, 4.343, 11.136], [-2.14, 6.711, 11.119], [-8.65, 8.399, 11.246], [-8.248, 10.819, 11.238], [0.466, 0.8, 11.236], [-4.867, 10.076, 11.288], [-7.054, 6.785, 12.409], [-0.653, 4.978, 12.39], [2.656, 4.206, 12.436], [-1.122, 2.512, 12.429], [-10.173, 10.039, 12.484], [-6.724, 9.202, 12.484], [-3.366, 8.454, 12.451], [-10.54, 7.517, 12.54], [-4.38, 3.292, 12.51], [-3.911, 5.991, 12.572], [0.808, 3.345, 13.69], [-5.294, 7.622, 13.753], [1.216, 5.848, 13.709], [0.408, 0.868, 13.728], [-8.643, 8.393, 13.74], [-8.303, 10.878, 13.74], [-4.838, 10.071, 13.753], [-2.503, 4.206, 13.7], [-2.013, 6.694, 13.772], [-5.74, 5.072, 13.748], [-10.163, 10.022, 14.993], [-6.785, 9.251, 14.997], [-1.04, 2.531, 14.978], [-4.32, 3.385, 15.027], [-3.444, 8.386, 15.02], [-10.548, 7.552, 15.025], [-7.177, 6.75, 15.015], [2.705, 4.197, 15.009], [-0.606, 5.007, 14.997], [-3.895, 5.897, 15.043], [-4.919, 10.06, 16.276], [-5.761, 5.069, 16.288], [-8.281, 10.867, 16.274], [0.853, 3.365, 16.262], [-2.445, 4.203, 16.27], [-8.67, 8.391, 16.274], [-5.345, 7.579, 16.285], [0.44, 0.89, 16.269], [1.271, 5.856, 16.263], [-2.021, 6.705, 16.295], [-10.556, 7.552, 17.554], [-7.222, 6.733, 17.554], [2.739, 4.205, 17.55], [-0.576, 5.029, 17.552], [-3.899, 5.886, 17.544], [-6.808, 9.226, 17.552], [-3.474, 8.388, 17.541], [-10.142, 10.031, 17.555], [-1.002, 2.536, 17.539], [-4.322, 3.378, 17.539], [-5.354, 7.563, 18.81], [-2.046, 6.7, 18.816], [-8.681, 8.385, 18.84], [0.463, 0.883, 18.836], [1.301, 5.864, 18.81], [-4.946, 10.054, 18.822], [-5.765, 5.066, 18.817], [-8.271, 10.867, 18.846], [0.884, 3.367, 18.827], [-2.456, 4.2, 18.791], [-6.815, 9.23, 20.119], [-3.477, 8.401, 20.049], [-10.136, 10.019, 20.141], [-0.976, 2.538, 20.089], [-4.34, 3.356, 20.039], [-7.23, 6.734, 20.084], [-3.91, 5.874, 20.072], [-10.55, 7.558, 20.116], [2.755, 4.2, 20.099], [-0.577, 5.023, 20.07]]}}], "notes_on_the_results": {"notes": ["the search could add or remove atoms at the chemical potentials given, as if from a reservoir, and the interface energy includes what that gained; had the two crystals been their only source, with pure elements left over or the alloy's proportions shifted, the same cells would give 1.36 J/m², or less if those elements reacted in turn", "along (001) this ordered alloy is a stack of pure planes, and the search tried only three of each face's four endings, so which parent compound's layer meets the contact, and a surplus of up to a plane, may come from that limit or from only a slight preference"]}, "run_times": ["structure search with the learned potential PET-MAD, 5 runs (152 to 236 atoms): 625 to 1,246 s each on 16 vCPUs (AMD EPYC, Intel Xeon).", "r²SCAN relaxation in our DFT code, 3 runs (230 to 236 atoms): 236 to 342 s each on 60 vCPUs (AMD EPYC).", "r²SCAN single point in our DFT code (230 atoms): 630 s on 60 vCPUs (AMD EPYC).", "r²SCAN single point in our DFT code, 3 runs (192 to 236 atoms): 227 to 320 s each on 60 vCPUs (AMD EPYC).", "r²SCAN relaxation in our DFT code (192 atoms): 411 s on 16 vCPUs (AMD EPYC)."]}